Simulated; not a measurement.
{"formula": "K2TlCuBr5", "space_group": "Cmc2_1", "property": "relaxed structure and formation energy", "method": {"name": "r²SCAN+U+rVV10 (U = 3 eV on Cu)", "program": "our DFT code", "known_error": "On oxides, oxysalts and halides of mono- and divalent Cu in our tests, each left out of the fit of its elements' energies, it missed measured formation enthalpies by 0.02 eV per atom on average. Its competing phases and elements may have used any of our builds. Put on one zero, their energies agreed within 0.13 meV per atom in nine of ten, but about one magnetic run in fifty ended in another state."}, "notes": ["A learned potential took the relaxation's first steps, and DFT finished it. No distortion of lower symmetry was looked for, except any that an order of spins or orbitals brings, so the crystal may be unstable against one.", "The values with spin–orbit coupling rest on a further run, with no atom moved and the spins started along c. All the others leave it out. In our tests on six compounds, our DFT code and VASP differed by 0.01 eV per atom on average in the coupling's effect on the formation energy.", "The hull is built from a list of measured and predicted phases of these elements, in the same method. Most of those were relaxed by a learned potential and then loosely by DFT, which in a few left the potential's cell as it was.", "The energies of the metals with a U, and of O₂, F₂ and Cl₂, each have a shift that is fitted to measured formation enthalpies.", "A label such as K1 counts that element's sites, in the structure's order.", "The formation energy is relative to bcc K, hcp Tl, Cu's fitted energy and solid Br₂.", "Our list of phases has no other structure of this formula, so none was compared.", "r²SCAN+U+rVV10 can choose the wrong magnetic order, or give one to a crystal that really has none."], "caution": "Some of these results are doubtful; see the notes after them.", "values": {"formation_energy_eV_per_atom": -1.208, "energy_above_hull_meV_per_atom": 38, "band_gap_eV": 0.07, "gap_is_direct": false, "least_direct_gap_eV": 0.16, "density_g_per_cm3": 4.58, "volume_Å3_per_atom": 30.06, "magnetic_order": "antiferromagnetic", "kind_of_order_is_decided_in_this_method": false, "net_moment_μB_per_formula_unit": 0.0, "formation_energy_with_spin_orbit_eV_per_atom": -1.192, "band_gap_with_spin_orbit_eV": 0.0, "dimensions_of_bonding": 3, "is_polar": true, "nearest_neighbours_Å": {"Cu–Br": 2.39, "Tl–Br": 2.91, "K–Br": 3.23}, "neighbours": {"K1 and K2": "8 Br at 3.23 to 3.78 Å", "Tl": "6 Br at 2.91 to 3.09 Å [TlBr₆ octahedron, angles 79 to 101°]", "Cu": "4 Br (1 at 2.39, 2 at 2.49 and 1 at 2.54 Å) [CuBr₄ tetrahedron, angles 102 to 119°]", "Br1": "2 Cu at 2.49 Å (119° apart), 1 Tl at 3.07 Å and 2 K at 3.65 and 3.78 Å", "Br2": "2 Tl at 3.00 Å (91° apart) and 3 K (1 at 3.33 and 2 at 3.34 Å)", "Br3": "1 Cu at 2.54 Å, 2 Tl at 3.09 Å and 3 K (2 at 3.52 and 1 at 3.60 Å)", "Br4": "1 Tl at 2.91 Å and 4 K (2 at 3.25 and 2 at 3.29 Å)", "Br5": "1 Cu at 2.39 Å and 4 K at 3.23 Å"}, "shortest_distances_of_other_pairs_Å": {"K–Cu": 3.87, "Tl–Cu": 3.9}, "lowest_mixture_of_other_formulas": [{"formula": "K2CuBr3", "space_group": "Pnma", "share_of_atoms": 0.333, "formation_energy_eV_per_atom": -1.502, "structure_is_from": "the Materials Project"}, {"formula": "Tl2Br3", "space_group": "C2/c", "share_of_atoms": 0.278, "formation_energy_eV_per_atom": -0.826, "structure_is_from": "the Materials Project"}, {"formula": "KCuBr3", "space_group": "P2_1/c", "share_of_atoms": 0.278, "formation_energy_eV_per_atom": -1.066, "structure_is_by_analogy": true}, {"formula": "KBr", "space_group": "Fm-3m", "share_of_atoms": 0.111, "formation_energy_eV_per_atom": -1.979, "structure_is_from": "the Materials Project"}], "energy_above_that_mixture_meV_per_atom": 38}, "structure": {"cell": {"a": 4.299, "b": 18.604, "c": 13.529}, "sites": [["K", "4a", 0, 0.108, 0], ["K", "4a", 0, 0.1282, 0.3547], ["Tl", "4a", 0, 0.1976, 0.6568], ["Cu", "4a", 0, 0.4534, 0.2776], ["Br", "4a", 0, 0.0341, 0.6864], ["Br", "4a", 0, 0.2872, 1.0033], ["Br", "4a", 0, 0.3202, 0.3186], ["Br", "4a", 0, 0.3533, 0.6767], ["Br", "4a", 0, 0.4876, 0.9345]], "relaxed_in": "r²SCAN+U+rVV10 (U = 3 eV on Cu)", "before_relaxation": {"source": "a calculated one from the Alexandria database", "space_group": "Cmc2_1", "cell": {"a": 4.333, "b": 20.37, "c": 13.981}, "sites": [["K", "4a", 0, 0.115, 0], ["K", "4a", 0, 0.1236, 0.3491], ["Tl", "4a", 0, 0.2011, 0.6459], ["Cu", "4a", 0, 0.4523, 0.2783], ["Br", "4a", 0, 0.0298, 0.6945], ["Br", "4a", 0, 0.2872, 0.9846], ["Br", "4a", 0, 0.3353, 0.3154], ["Br", "4a", 0, 0.3499, 0.6729], ["Br", "4a", 0, 0.4915, 0.9299]]}}, "notes_on_the_results": {"notes": ["Through its 6 Br, Tl shares edges with 2 Tl and 2 Cu. Through its 4 Br, Cu shares edges with 2 Tl, and corners with 2 Cu (Cu–Br–Cu 119°). That count leaves out K.", "The magnetic order is undecided, since the lowest states are too close to rank with confidence.", "Occupations of the d shells' natural orbitals, out of 1 for each spin, with U = 3 eV on Cu: Cu, majority 1.00 × 2, 0.99 × 3 and minority 1.00, 0.99 × 2, 0.97, 0.95.", "The band gap is indirect, from a point near k = (0.17, 0.99, 0.09) to Γ. The least direct gap lies at Γ. Here k is in the reciprocal axes of the conventional cell.", "With spin–orbit coupling any gap is at most 0.05 eV.", "Where a spin is spread over several atoms, as here, the gap in r²SCAN+U+rVV10 was mostly from a tenth to nearly all of HSE06's in our tests."]}, "run_times": {"relaxation_and_ground_state": ["The learned potential PET-MAD, first guess at the structure, which DFT may not use (18 atoms): 13 s on 4 vCPUs (Intel Xeon).", "Our DFT code, r²SCAN+U+rVV10 single point, 3 runs (18 atoms): from 32 s to 47 s (both of those: 20 k-points, spin-polarised) on 4 vCPUs (Intel Xeon), summing to 2.0 min.", "Our DFT code, r²SCAN+U+rVV10 single point, 16 runs (spin-polarised): from 14 s (18 atoms, 60 k-points, light settings) to 78 s (18 atoms, 180 k-points) on 16 vCPUs, summing to 9.2 min.", "Our DFT code, r²SCAN+U+rVV10 search for the lowest filling of the orbitals (18 atoms, 10 k-points, spin-polarised, light settings): 3.4 min on 4 vCPUs (Intel Xeon).", "Our DFT code, r²SCAN+U+rVV10 relaxation, 3 runs (18 atoms, 80 k-points, spin-polarised): from 59 s (2 steps) to 94 s (9 steps) on 16 vCPUs (Intel Xeon), summing to 4.0 min.", "Our DFT code, r²SCAN+U+rVV10 single point with band energies, 6 runs (18 atoms, spin-polarised): from 38 s (81 k-points, bands at 16 k-points) to 2.3 min (180 k-points, bands at 47 k-points) on 16 vCPUs, summing to 8.2 min.", "Our DFT code, r²SCAN+U+rVV10+SOC single point with band energies (18 atoms, 81 k-points, bands at 16 k-points): 2.5 min on 16 vCPUs (AMD EPYC).", "Together these used 6.7 vCPU-hours."]}}